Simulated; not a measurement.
{"material": "amorphous SiO₂/largely crystalline HfO₂ with an oxide layer of 75% Mo and 25% Pb", "family": "dipole layers between amorphous silica and largely crystalline hafnia", "design": {"dopant": "Mo", "codopant": "Pb", "share": 25}, "added_cations_1e14_per_cm2": {"Mo": 5.44, "Pb": 1.81}, "method": "Learned potentials made this structure. NEP89 quenched the two films, and PET-MAD relaxed them, and then, with every mass set to 25 u, melted the middle of the stack at 5000 K, held it at 3200 K for 4.5 ps, cooled it to 1400 K in 9 ps and then to 100 K, and relaxed it. r²SCAN at 500 eV (PAW, Γ point, dipole correction) then relaxed it for up to 12 steps, towards 0.12 eV/Å. Atoms tagged 0 stayed where the potentials put them, and those tagged 2 moved as one body. The undoped stacks' and crystalline oxides' values were calculated beforehand in the DFT code, with the same PAW files. A threshold shift is the vacuum step of a blank, which is the same stack with a layer of HfO₂, less this stack's.", "check_against_measurements": "This method missed its check: for six elements, differences between mean shifts were 0.32 V off, where 0.25 was allowed and predicting no change gives 0.44. That supports a large change's direction, and not its size. The other quantities are unchecked. No measured shift was compared for Mo. No measured shift was compared for Pb.", "limits": "There is no silicon channel, gate metal or fixed charge, and the layer was put at the interface by hand. The potentials have no explicit long-range electrostatics. PET-MAD's energies favour large dipoles more than r²SCAN's do, so it probably exaggerates differences between layers. The slab's free faces can set its gap. The melt's height is fixed by an assumed volume for each oxide, which the added thickness mostly repeats.", "note": "This is one small glass. Its step scatters from glass to glass by 0.6 to 1.2 V, depending on the layer, so only the mean of many is a prediction. A state's shares are as the DFT code divides it among the atoms, and another division would give other shares.", "zero_of_the_shifts": "The blank only adds HfO₂ to HfO₂, which should shift nothing, yet its vacuum step lies 0.26 ± 0.05 V from that of the stack with no layer, for an unknown cause. So the zero of these shifts is unsure by about that much, and those from the blank were mostly more negative than the measured ones.", "threshold_shift_of_all_cells_V": {"mean": -0.467, "standard_error": 0.072, "cells": 124, "mean_from_the_stack_with_no_layer": -0.209}, "r2SCAN": {"vacuum_step_hafnia_less_silica_eV": -1.693, "slab_gap_eV": 1.992, "highest_filled_state_shares": {"O": 0.8, "Si": 0.03, "Hf": 0.0, "Pb": 0.15, "Mo": 0.01}, "lowest_empty_state_shares": {"O": 0.38, "Si": 0.0, "Hf": 0.04, "Pb": 0.0, "Mo": 0.57}, "threshold_shift_V": 0.743, "largest_force_left_eV_per_angstrom": 0.059, "dopants": {"Mo": {"effective_coordination_number": 3.97, "oxygen_bond_angstrom": 1.788, "share_of_its_oxygens_on_Si": 0.12, "share_of_its_oxygens_on_Hf": 0.62}, "Pb": {"effective_coordination_number": 3.02, "oxygen_bond_angstrom": 2.323, "share_of_its_oxygens_on_Si": 0.8, "share_of_its_oxygens_on_Hf": 0.0}}, "Si_O_Si_bridges": 44, "oxygens_on_one_Si": 8, "O_O_bonds": 0}, "structure_from_the_learned_potentials": {"cell_angstrom": [10.5, 10.5, 31.0], "elements": "O O O O Si O O Si O O O Si O O Si O O Si O O O O O O O O O O Si O Si O Si O O Si O Si O O O O Si O Si O O Si O O Si Si Si O O Si O O O O O Si Si O Si Si O Si Si Si O O O O O O O O O O Hf Hf Hf Hf Hf O Hf O O Hf Hf O O O O O O O O Hf O O O Hf Hf O Hf O O Hf Hf O Hf O O Hf O O O O O O Hf O O Hf Hf Hf O O Hf Hf Hf O Hf O O O O O O O O O O O O Pb O Mo Mo O O Pb O O Mo Mo O O O O O O Mo O O O Mo O O O", "tags": "0100001010110000100011001011011001110111011010101010100011111110001101102121212122212111221212222211221212211112222121111221121121112222111112211111111111111111111111111111", "positions_angstrom": [[1.927, 1.31, 7.872], [9.123, 7.581, 12.811], [3.949, 4.829, 6.1], [0.362, 1.265, 5.751], [1.901, 1.433, 6.239], [4.692, 8.739, 5.616], [6.648, 6.608, 12.521], [2.369, 4.428, 6.23], [1.114, 1.377, 12.306], [0.579, 6.617, 7.674], [0.995, 6.446, 11.792], [5.764, 5.402, 11.899], [9.398, 4.539, 7.451], [5.057, 4.369, 8.301], [8.849, 8.543, 6.296], [2.846, 0.21, 5.724], [0.81, 9.164, 12.164], [0.757, 1.27, 8.988], [10.086, 7.746, 5.575], [2.122, 8.178, 6.095], [9.18, 0.442, 11.964], [9.837, 4.569, 12.346], [7.41, 8.107, 5.663], [7.438, 3.297, 8.677], [5.303, 2.676, 10.055], [5.612, 6.641, 6.91], [4.979, 7.982, 9.832], [2.525, 7.947, 10.522], [5.364, 5.053, 6.87], [1.883, 3.939, 11.766], [5.045, 1.291, 10.758], [6.166, 9.104, 7.734], [8.04, 3.655, 7.2], [3.553, 1.622, 11.417], [0.175, 4.995, 9.791], [8.866, 8.392, 9.472], [9.86, 1.13, 8.183], [0.278, 0.137, 11.68], [6.519, 0.993, 11.512], [1.27, 2.463, 9.946], [2.357, 2.89, 5.677], [8.214, 9.866, 9.859], [7.778, 7.612, 11.991], [6.804, 4.389, 6.389], [2.06, 2.355, 11.389], [1.598, 4.3, 7.686], [4.277, 8.646, 12.34], [5.981, 8.136, 6.427], [7.174, 9.126, 12.158], [1.528, 5.65, 5.476], [6.086, 9.4, 16.685], [9.491, 1.085, 6.596], [6.107, 3.86, 9.403], [8.904, 10.156, 6.144], [3.611, 9.394, 7.922], [0.962, 7.053, 6.157], [5.874, 4.138, 12.855], [10.4, 8.104, 9.94], [8.001, 7.361, 10.371], [0.637, 0.08, 10.08], [6.459, 4.999, 10.464], [7.746, 10.391, 11.352], [4.009, 7.62, 11.084], [8.875, 8.168, 7.87], [4.966, 9.235, 8.813], [0.256, 5.11, 8.189], [4.3, 6.097, 11.562], [0.57, 4.887, 11.377], [3.306, 9.262, 6.323], [1.006, 7.931, 11.09], [4.963, 0.07, 9.718], [8.444, 2.309, 6.376], [2.523, 6.479, 25.462], [4.203, 10.189, 20.144], [2.518, 1.23, 25.465], [6.513, 7.202, 19.16], [6.02, 8.919, 25.521], [9.843, 4.533, 18.1], [4.268, 1.269, 23.511], [2.651, 7.852, 14.576], [9.521, 5.108, 23.991], [4.271, 2.523, 25.095], [0.772, 7.771, 25.093], [6.152, 9.267, 20.034], [7.769, 7.772, 25.092], [10.356, 8.704, 17.676], [0.945, 6.589, 21.45], [9.589, 0.172, 21.812], [7.77, 1.272, 23.51], [0.771, 2.521, 25.094], [9.612, 4.031, 20.126], [2.521, 8.92, 25.524], [3.572, 7.417, 19.532], [0.772, 3.993, 23.705], [0.767, 1.271, 23.509], [2.521, 3.671, 25.522], [9.519, 6.476, 25.463], [7.768, 6.522, 23.508], [4.668, 6.36, 16.894], [2.486, 9.13, 20.366], [6.019, 6.478, 25.463], [9.521, 3.667, 25.516], [2.589, 7.822, 21.859], [2.523, 10.358, 23.996], [0.71, 1.447, 21.417], [6.02, 1.23, 25.465], [6.02, 5.108, 23.992], [9.335, 6.482, 16.743], [9.526, 5.666, 21.708], [7.98, 1.272, 21.302], [2.5, 3.818, 20.16], [7.77, 9.245, 23.705], [6.021, 10.358, 23.995], [9.521, 8.916, 25.516], [6.021, 3.67, 25.52], [4.25, 1.274, 21.4], [4.268, 6.52, 23.506], [7.955, 8.569, 20.867], [2.408, 0.034, 21.872], [9.591, 2.757, 21.759], [5.669, 7.912, 21.521], [4.27, 3.993, 23.706], [4.27, 7.77, 25.093], [6.195, 2.647, 21.322], [6.097, 0.182, 21.824], [7.771, 2.523, 25.094], [7.722, 1.547, 17.866], [7.621, 6.742, 21.236], [4.271, 9.243, 23.706], [2.542, 5.232, 21.757], [0.146, 6.662, 18.308], [4.307, 6.562, 21.421], [9.522, 10.358, 23.993], [0.774, 9.244, 23.706], [2.521, 5.108, 23.993], [7.77, 3.994, 23.704], [0.82, 2.802, 19.832], [7.538, 4.719, 20.086], [7.309, 0.342, 19.512], [9.662, 0.95, 17.456], [0.81, 7.908, 19.959], [9.521, 1.226, 25.466], [0.77, 6.519, 23.508], [8.474, 5.065, 14.799], [8.586, 2.371, 19.572], [1.976, 6.903, 17.368], [2.501, 2.496, 21.713], [10.4, 6.422, 14.028], [7.201, 8.14, 16.647], [7.61, 6.763, 17.777], [0.468, 10.34, 17.885], [8.868, 6.687, 19.288], [4.603, 5.178, 19.773], [7.942, 3.366, 13.219], [8.206, 2.88, 16.391], [5.41, 9.272, 18.111], [5.931, 3.847, 19.982], [9.244, 4.339, 16.274], [6.257, 3.008, 18.482], [5.161, 9.137, 15.374], [1.796, 0.018, 16.866], [0.913, 5.352, 19.839], [1.104, 0.091, 19.637], [3.007, 0.009, 14.115], [3.786, 9.026, 14.112], [4.175, 2.682, 19.919], [5.939, 5.351, 21.874], [0.234, 3.869, 15.622], [3.464, 6.174, 18.049], [2.88, 4.484, 18.132], [6.87, 0.3, 16.583], [7.066, 5.241, 17.271]]}, "structure_after_r2SCAN": {"cell_angstrom": [10.5, 10.5, 31.0], "elements": "O O O O Si O O Si O O O Si O O Si O O Si O O O O O O O O O O Si O Si O Si O O Si O Si O O O O Si O Si O O Si O O Si Si Si O O Si O O O O O Si Si O Si Si O Si Si Si O O O O O O O O O O Hf Hf Hf Hf Hf O Hf O O Hf Hf O O O O O O O O Hf O O O Hf Hf O Hf O O Hf Hf O Hf O O Hf O O O O O O Hf O O Hf Hf Hf O O Hf Hf Hf O Hf O O O O O O O O O O O O Pb O Mo Mo O O Pb O O Mo Mo O O O O O O Mo O O O Mo O O O", "tags": "0100001010110000100011001011011001110111011010101010100011111110001101102121212122212111221212222211221212211112222121111221121121112222111112211111111111111111111111111111", "positions_angstrom": [[1.927, 1.31, 7.872], [9.0, 7.35, 12.903], [3.949, 4.829, 6.1], [0.362, 1.265, 5.751], [1.901, 1.433, 6.239], [4.692, 8.739, 5.616], [6.494, 6.597, 12.495], [2.369, 4.428, 6.23], [1.11, 1.323, 12.31], [0.579, 6.617, 7.674], [0.901, 6.393, 11.872], [5.672, 5.349, 11.872], [9.398, 4.539, 7.451], [5.057, 4.369, 8.301], [8.849, 8.543, 6.296], [2.846, 0.21, 5.724], [0.734, 9.124, 12.169], [0.757, 1.27, 8.988], [10.086, 7.746, 5.575], [2.122, 8.178, 6.095], [9.161, 0.419, 11.931], [9.778, 4.462, 12.31], [7.41, 8.107, 5.663], [7.438, 3.297, 8.677], [5.321, 2.644, 10.052], [5.612, 6.641, 6.91], [4.922, 7.99, 9.847], [2.433, 7.858, 10.519], [5.364, 5.053, 6.87], [1.842, 3.904, 11.807], [5.027, 1.272, 10.763], [6.166, 9.104, 7.734], [8.04, 3.655, 7.2], [3.542, 1.614, 11.422], [0.176, 4.983, 9.794], [8.817, 8.345, 9.48], [9.86, 1.13, 8.183], [0.262, 0.103, 11.66], [6.486, 0.928, 11.529], [1.257, 2.452, 9.963], [2.357, 2.89, 5.677], [8.155, 9.814, 9.861], [7.707, 7.53, 12.015], [6.804, 4.389, 6.389], [2.041, 2.329, 11.408], [1.598, 4.3, 7.686], [4.151, 8.459, 12.402], [5.981, 8.136, 6.427], [7.209, 9.079, 12.206], [1.528, 5.65, 5.476], [5.839, 8.509, 16.792], [9.491, 1.085, 6.596], [6.102, 3.842, 9.396], [8.904, 10.156, 6.144], [3.611, 9.394, 7.922], [0.962, 7.053, 6.157], [5.752, 4.09, 12.831], [10.334, 8.048, 9.982], [7.944, 7.318, 10.387], [0.636, 0.059, 10.066], [6.468, 4.949, 10.486], [7.725, 10.336, 11.359], [3.926, 7.542, 11.054], [8.875, 8.168, 7.87], [4.966, 9.235, 8.813], [0.256, 5.11, 8.189], [4.215, 5.993, 11.441], [0.535, 4.846, 11.384], [3.306, 9.262, 6.323], [0.932, 7.861, 11.137], [4.958, 0.068, 9.711], [8.444, 2.309, 6.376], [2.306, 5.482, 25.578], [3.984, 9.202, 20.279], [2.302, 0.232, 25.581], [6.291, 6.257, 19.26], [5.803, 7.922, 25.637], [9.653, 3.64, 18.183], [4.051, 0.272, 23.627], [2.245, 7.676, 14.45], [9.304, 4.11, 24.107], [4.054, 1.525, 25.211], [0.555, 6.774, 25.209], [5.94, 8.312, 20.122], [7.552, 6.775, 25.208], [10.275, 7.777, 17.761], [0.729, 5.607, 21.57], [9.375, -0.807, 21.917], [7.553, 0.274, 23.626], [0.554, 1.524, 25.21], [9.402, 3.067, 20.206], [2.304, 7.922, 25.64], [3.336, 6.425, 19.641], [0.555, 2.996, 23.821], [0.55, 0.273, 23.625], [2.304, 2.673, 25.638], [9.302, 5.479, 25.579], [7.551, 5.524, 23.624], [4.429, 5.341, 16.984], [2.272, 8.142, 20.491], [5.802, 5.481, 25.579], [9.304, 2.67, 25.632], [2.377, 6.839, 21.987], [2.306, 9.36, 24.112], [0.486, 0.47, 21.529], [5.803, 0.232, 25.581], [5.804, 4.111, 24.108], [9.117, 5.619, 16.868], [9.316, 4.691, 21.815], [7.762, 0.295, 21.4], [2.287, 2.831, 20.279], [7.553, 8.247, 23.821], [5.804, 9.361, 24.111], [9.304, 7.919, 25.632], [5.804, 2.672, 25.636], [4.033, 0.285, 21.522], [4.052, 5.522, 23.622], [7.739, 7.617, 20.987], [2.186, -0.959, 21.991], [9.373, 1.786, 21.855], [5.454, 6.931, 21.613], [4.053, 2.995, 23.821], [4.053, 6.773, 25.209], [6.019, 1.683, 21.458], [5.88, -0.796, 21.936], [7.554, 1.525, 25.209], [7.524, 0.656, 17.939], [7.407, 5.786, 21.33], [4.054, 8.245, 23.822], [2.331, 4.244, 21.878], [-0.061, 5.728, 18.435], [4.092, 5.585, 21.533], [9.305, 9.36, 24.109], [0.558, 8.247, 23.822], [2.304, 4.11, 24.108], [7.553, 2.997, 23.82], [0.603, 1.828, 19.943], [7.343, 3.78, 20.194], [7.075, -0.593, 19.606], [9.446, 0.001, 17.572], [0.583, 6.946, 20.102], [9.304, 0.228, 25.582], [0.553, 5.521, 23.624], [8.303, 4.315, 14.875], [8.365, 1.424, 19.67], [1.758, 5.879, 17.458], [2.271, 1.507, 21.83], [10.156, 6.037, 14.104], [6.921, 7.23, 16.734], [7.394, 5.861, 17.858], [0.304, 9.441, 17.964], [8.652, 5.786, 19.384], [4.387, 4.201, 19.892], [7.798, 3.177, 12.93], [8.057, 2.018, 16.5], [5.154, 8.353, 18.213], [5.737, 2.892, 20.13], [9.049, 3.508, 16.317], [6.042, 2.097, 18.603], [4.877, 8.333, 15.487], [1.617, -0.805, 16.942], [0.712, 4.388, 19.954], [0.925, -0.868, 19.724], [3.073, -0.227, 14.329], [3.587, 8.683, 14.179], [3.985, 1.718, 20.089], [5.718, 4.353, 21.981], [0.034, 3.056, 15.659], [3.245, 5.161, 18.158], [2.694, 3.463, 18.26], [6.652, -0.606, 16.71], [6.871, 4.337, 17.348]]}, "run_times": ["melt and quench of 2 cells with the learned potential PET-MAD, 64 runs (172 atoms): 2,298 to 9,386 s each on 4 vCPUs (AMD EPYC, Intel Xeon).", "r²SCAN relaxation, 128 runs (172 atoms): 112 to 1,208 s each on 16 vCPUs (AMD EPYC, Intel Xeon).", "HSE06 single point, 4 runs (172 atoms): 526 to 946 s each on 16 vCPUs (AMD EPYC, Intel Xeon)."]}